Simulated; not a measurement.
{"formula": "MgPt5As", "space_group": "P4/mmm", "property": "electron–phonon coupling and superconductivity", "method": {"name": "Harmonic phonons and their coupling to the electrons by linear response in PBEsol, with spin–orbit coupling, and then the isotropic Eliashberg equations, with an assumed μ* of 0.13, the conventional value (arXiv:cond-mat/9604124), which we take at the phonons' root mean square energy", "program": "dft", "known_error": "In our tests on 11 heavy superconductors it gave 0.4 to 3.4 times the measured transition temperatures, and typically 0.8 times."}, "notes": ["The mesh of phonons stands for a supercell 12 Å wide. The electrons' smearing of 0.4 eV, with which the phonons were calculated, can hide a weak charge-density wave. For the sums over the Fermi surface, the phonons and their coupling were interpolated onto a much denser mesh.", "A transition temperature of zero means that none was found down to 0.1 K.", "It's in PBEsol since we don't run r²SCAN's linear response with spin–orbit coupling."], "caution": "Some of these results are doubtful; see the notes after them.", "structure": {"cell": {"a": 3.948, "c": 7.126}, "sites": [["Mg", "1a", 0, 0, 0], ["Pt", "1c", 0.5, 0.5, 0], ["Pt", "4i", 0, 0.5, 0.2793], ["As", "1d", 0.5, 0.5, 0.5]], "relaxed_in": "r²SCAN", "starting_structure": "a calculated one from the Materials Project"}, "values": {"electron_phonon_coupling_lambda": 0.24, "lambda_by_the_element_that_moves": {"Mg": 0.01, "Pt": 0.22, "As": 0.02}, "three_lowest_branches_share_of_lambda_percent": 30, "most_strongly_coupled_share_of_the_zone_that_gives_half_of_lambda_percent": 42, "superconducting_temperature_K": 0.0, "superconducting_temperature_at_other_mu_star_K": {"0.10": 0, "0.16": 0}, "superconducting_temperature_anisotropic_K": 0.0, "sommerfeld_coefficient_with_phonon_enhancement_mJ_per_K2_per_mol_of_formula_units": 9.5, "states_of_both_spins_at_fermi_level_per_eV_per_atom": 0.46, "plasma_energy_eV": 3.7, "root_mean_square_fermi_speed_1e6_m_per_s": 0.42, "coupling_weighted_logarithmic_mean_phonon_energy_meV": 12, "coupling_weighted_root_mean_square_phonon_energy_meV": 14, "lambda_times_mean_square_phonon_energy_meV2": 50, "phonon_energy_below_which_half_of_lambda_lies_meV": 12, "highest_phonon_energy_meV": 36}, "ground_state": {"method": "r²SCAN", "program": "dft", "energy_above_hull_meV_per_atom": 0, "magnetic_order": "none"}, "notes_on_the_results": {"notes": ["The values aren't for the structure given, but for the one to which it relaxes again in PBEsol without spin–orbit coupling, where its volume is 1.4% smaller.", "With an eighth of the points on the mesh for the Fermi surface, λ comes out within 1%. The full mesh's density of states is within 3% of the converged one. The phonons' own mesh wasn't refined. At q = (0.5, 0, 0), q = (0.5, 0, 0.5), q = (0.5, 0.5, 0) and q = (0.5, 0.5, 0.5) in the reciprocal axes of the cell that is given, where a distortion would double the primitive cell, the phonons are merely interpolated, so an instability there could be missed."]}, "run_times": {"this_property": ["PBEsol single point, 2 runs (7 atoms): 6 s (96 k-points) and 10 s (810 k-points) on 4 vCPUs (AMD EPYC).", "PBEsol relaxation (7 atoms, 384 k-points, 5 steps): 11 s on 4 vCPUs (AMD EPYC).", "PBEsol+SOC DFPT electron–phonon coupling with its ground state, Boltzmann resistivity and Eliashberg equations (7 atoms, 486 k-points, 18-point q-mesh, 9,216-point fine k- and q-mesh): 18 min on 60 vCPUs (Intel Xeon).", "Together these used 18 vCPU-hours."]}}